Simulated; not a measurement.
{"material": "amorphous Si₀.₈Zr₀.₂O₁.₄₅N₀.₃₆ on 4H-SiC", "family": "amorphous insulators on GaN and silicon carbide", "design": {"channel": "4H-SiC", "host": "Si", "guest": "Zr", "share": 0.2, "nitrogen": 0.2}, "what": "one periodic stack of amorphous Si₀.₈Zr₀.₂O₁.₄₅N₀.₃₆ and 4H-SiC(0001), with two interfaces", "formula": "Zr8C120H24N16O66Si151", "method": "Quenched from the melt with the learned potential PET-MAD, and partly relaxed in r²SCAN with the channel's inner planes held. The barriers use this stack's line-up, HSE06 edges for the channel, and dielectric-dependent PBE0 edges for the vibrating glass. The channel is two mirrored halves, whose backs are capped with hydrogen and face each other across a gap.", "check_against_measurements": {"summary": "Barriers for holes were compared with 18 photoemission values from three groups, mostly of simple oxides on GaN. A change of insulator within one group's values was 0.63 eV off, against 1.03 eV for predicting no change, but among the metal oxides alone it was hardly better than predicting no change. Barriers for electrons failed the same check (1.6 eV off, no better than no change), and oxynitrides, the interface's own dipole and the other properties are unchecked.", "properties": {"barrier for holes": {"bar": "missed, with an error in a change of 0.63 eV, where 0.5 was allowed and predicting no change gives 1.03", "least_change_taken_as_resolved": "0.65 eV"}}, "failed": {"barrier for electrons": "an error in a change of 1.63 eV, against a bar of 0.50 and 1.60 for predicting no change"}}, "known_limit": "Against 12 measured cases on GaN and SiC, ten of this method's conduction edges were within about 0.8 eV, as often high as low. MgO's was about 3 eV too low, and that of an oxide of Al and Ti 1.5 eV too high. So a change in the barrier for electrons between insulators was no better than predicting none.", "caveats": ["By our own rule, a cell is partly crystallised if its cations' strongest Bragg peak is over half a perfect crystal's. Glassy ones have 0.15 to 0.4 of it, and some lie between.", "The hybrid's gaps of these glasses can miss those of real films by about 2 eV either way. Silica's is 9.9 eV against a measured 8.9 (Afanas'ev and Stesmans, 2000), and MgO's barriers on GaN are 2.3 eV for holes and 0.1 for electrons, against a measured 1.2 and 2.8 (Supardan and colleagues, 2019)."], "against_photoemission": "This very pair wasn't compared. In the check's SiO₂ on 4H-SiC, the insulator's conduction edge over the channel's valence edge is 0.13 eV above one group's measured value, and the barrier for holes is 0.88 eV above one group's measured value. Nitrogen moves the valence edge, and this design may miss by another amount.", "quench_ps": 13.8, "partly_crystallised": false, "strongest_bragg_peak_of_the_cations": 0.181, "barriers_ev": {"electrons": 1.689, "holes": 1.948}, "r2scan_gap_at_one_k_point_ev": 2.819, "largest_force_left_ev_angstrom": 0.113, "structure_from_learned_potential": {"lattice_angstrom": [[9.228, 5.328, 0.0], [-9.228, 5.328, 0.0], [0.0, 0.0, 46.01]], "sites_fractional": [["Si", 0.0114, 0.5102, 0.5967], ["Si", 0.1665, 0.8442, 0.5959], ["Si", 0.0007, 0.0057, 0.5964], ["Si", 0.1626, 0.3335, 0.5961], ["Si", 0.3376, 0.6727, 0.595], ["Si", 0.3291, 0.1681, 0.5966], ["Si", 0.5003, 0.5071, 0.5958], ["Si", 0.667, 0.8374, 0.5936], ["Si", 0.4959, 0.0001, 0.5943], ["Si", 0.6683, 0.338, 0.5946], ["Si", 0.8334, 0.6703, 0.5943], ["Si", 0.8297, 0.1753, 0.598], ["C", 0.1715, 0.6773, 0.5826], ["C", 0.3323, 0.0055, 0.5814], ["C", 0.1662, 0.1696, 0.5818], ["C", 0.3322, 0.5018, 0.5824], ["C", 0.5009, 0.8367, 0.5804], ["C", 0.4993, 0.3372, 0.5837], ["C", 0.6673, 0.6694, 0.5806], ["C", 0.8348, 0.008, 0.5836], ["C", 0.6637, 0.1699, 0.5822], ["C", 0.8383, 0.5036, 0.5826], ["C", 0.9981, 0.8376, 0.582], ["C", 0.9991, 0.3387, 0.5824], ["Si", 0.1676, 0.6687, 0.5411], ["Si", 0.3328, 0.0008, 0.5407], ["Si", 0.1664, 0.167, 0.541], ["Si", 0.3331, 0.5, 0.5411], ["Si", 0.4997, 0.8335, 0.5402], ["Si", 0.4993, 0.3336, 0.5413], ["Si", 0.6666, 0.667, 0.5403], ["Si", 0.8343, 0.0022, 0.5415], ["Si", 0.6665, 0.1675, 0.5409], ["Si", 0.8347, 0.5002, 0.541], ["Si", 0.9996, 0.8342, 0.5409], ["Si", 0.9996, 0.3342, 0.5414], ["C", 0.1667, 0.5, 0.5273], ["C", 0.3333, 0.8333, 0.5273], ["C", 0.1667, 1.0, 0.5273], ["C", 0.3333, 0.3333, 0.5273], ["C", 0.5, 0.6667, 0.5273], ["C", 0.5, 0.1667, 0.5273], ["C", 0.6667, 0.5, 0.5273], ["C", 0.8333, 0.8333, 0.5273], ["C", 0.6667, 1.0, 0.5273], ["C", 0.8333, 0.3333, 0.5273], ["C", 0.0, 0.6667, 0.5273], ["C", 0.0, 0.1667, 0.5273], ["Si", 0.1667, 0.5, 0.4862], ["Si", 0.3333, 0.8333, 0.4862], ["Si", 0.1667, 1.0, 0.4862], ["Si", 0.3333, 0.3333, 0.4862], ["Si", 0.5, 0.6667, 0.4862], ["Si", 0.5, 0.1667, 0.4862], ["Si", 0.6667, 0.5, 0.4862], ["Si", 0.8333, 0.8333, 0.4862], ["Si", 0.6667, 1.0, 0.4862], ["Si", 0.8333, 0.3333, 0.4862], ["Si", 0.0, 0.6667, 0.4862], ["Si", 0.0, 0.1667, 0.4862], ["C", 0.1667, 0.6667, 0.4725], ["C", 0.3333, 0.0, 0.4725], ["C", 0.1667, 0.1667, 0.4725], ["C", 0.3333, 0.5, 0.4725], ["C", 0.5, 0.8333, 0.4725], ["C", 0.5, 0.3333, 0.4725], ["C", 0.6667, 0.6667, 0.4725], ["C", 0.8333, 0.0, 0.4725], ["C", 0.6667, 0.1667, 0.4725], ["C", 0.8333, 0.5, 0.4725], ["C", 0.0, 0.8333, 0.4725], ["C", 0.0, 0.3333, 0.4725], ["Si", 0.1667, 0.6667, 0.4314], ["Si", 0.3333, 0.0, 0.4314], ["Si", 0.1667, 0.1667, 0.4314], ["Si", 0.3333, 0.5, 0.4314], ["Si", 0.5, 0.8333, 0.4314], ["Si", 0.5, 0.3333, 0.4314], ["Si", 0.6667, 0.6667, 0.4314], ["Si", 0.8333, 0.0, 0.4314], ["Si", 0.6667, 0.1667, 0.4314], ["Si", 0.8333, 0.5, 0.4314], ["Si", 0.0, 0.8333, 0.4314], ["Si", 0.0, 0.3333, 0.4314], ["C", 1.0, 0.5, 0.4179], ["C", 0.1667, 0.8333, 0.4179], ["C", 0.0, 0.0, 0.4179], ["C", 0.1667, 0.3333, 0.4179], ["C", 0.3333, 0.6667, 0.4179], ["C", 0.3333, 0.1667, 0.4179], ["C", 0.5, 0.5, 0.4179], ["C", 0.6667, 0.8333, 0.4179], ["C", 0.5, 1.0, 0.4179], ["C", 0.6667, 0.3333, 0.4179], ["C", 0.8333, 0.6667, 0.4179], ["C", 0.8333, 0.1667, 0.4179], ["Si", 1.0, 0.5, 0.3767], ["Si", 0.1667, 0.8333, 0.3767], ["Si", 0.0, 0.0, 0.3767], ["Si", 0.1667, 0.3333, 0.3767], ["Si", 0.3333, 0.6667, 0.3767], ["Si", 0.3333, 0.1667, 0.3767], ["Si", 0.5, 0.5, 0.3767], ["Si", 0.6667, 0.8333, 0.3767], ["Si", 0.5, 1.0, 0.3767], ["Si", 0.6667, 0.3333, 0.3767], ["Si", 0.8333, 0.6667, 0.3767], ["Si", 0.8333, 0.1667, 0.3767], ["C", 0.1667, 0.6667, 0.363], ["C", 0.3333, 0.0, 0.363], ["C", 0.1667, 0.1667, 0.363], ["C", 0.3333, 0.5, 0.363], ["C", 0.5, 0.8333, 0.363], ["C", 0.5, 0.3333, 0.363], ["C", 0.6667, 0.6667, 0.363], ["C", 0.8333, 0.0, 0.363], ["C", 0.6667, 0.1667, 0.363], ["C", 0.8333, 0.5, 0.363], ["C", 0.0, 0.8333, 0.363], ["C", 0.0, 0.3333, 0.363], ["H", 0.1667, 0.6667, 0.3398], ["H", 0.3333, 0.0, 0.3398], ["H", 0.1667, 0.1667, 0.3398], ["H", 0.3333, 0.5, 0.3398], ["H", 0.5, 0.8333, 0.3398], ["H", 0.5, 0.3333, 0.3398], ["H", 0.6667, 0.6667, 0.3398], ["H", 0.8333, 0.0, 0.3398], ["H", 0.6667, 0.1667, 0.3398], ["H", 0.8333, 0.5, 0.3398], ["H", 0.0, 0.8333, 0.3398], ["H", 0.0, 0.3333, 0.3398], ["Si", 0.0023, 0.5021, 0.0003], ["Si", 0.1651, 0.8336, 0.9987], ["Si", 0.0003, 0.0037, 0.0017], ["Si", 0.1654, 0.3342, 0.0021], ["Si", 0.3356, 0.669, 0.9999], ["Si", 0.3285, 0.1678, 0.9992], ["Si", 0.4977, 0.4962, 0.9988], ["Si", 0.6673, 0.8355, 0.0012], ["Si", 0.5061, 0.0031, 0.9987], ["Si", 0.6715, 0.3372, 0.9977], ["Si", 0.8306, 0.6717, 0.9982], ["Si", 0.8346, 0.1692, 0.0017], ["C", 0.1685, 0.6693, 0.0131], ["C", 0.3351, 0.0016, 0.0111], ["C", 0.167, 0.1684, 0.0156], ["C", 0.3343, 0.5015, 0.0133], ["C", 0.5003, 0.8357, 0.0138], ["C", 0.5007, 0.3317, 0.0121], ["C", 0.6631, 0.6657, 0.0129], ["C", 0.8335, 0.0013, 0.0149], ["C", 0.6675, 0.1704, 0.0136], ["C", 0.8345, 0.505, 0.0125], ["C", 0.9994, 0.8347, 0.013], ["C", 0.9997, 0.3353, 0.0145], ["Si", 0.167, 0.6674, 0.0545], ["Si", 0.3339, 0.0004, 0.0538], ["Si", 0.167, 0.1669, 0.0556], ["Si", 0.334, 0.5005, 0.0547], ["Si", 0.4999, 0.8339, 0.0548], ["Si", 0.5003, 0.3328, 0.054], ["Si", 0.6659, 0.6661, 0.0544], ["Si", 0.8334, 0.0002, 0.0554], ["Si", 0.6664, 0.1675, 0.0546], ["Si", 0.8332, 0.501, 0.0541], ["Si", 0.9997, 0.833, 0.0544], ["Si", 0.9996, 0.3335, 0.0553], ["C", 0.1667, 0.5, 0.0683], ["C", 0.3333, 0.8333, 0.0683], ["C", 0.1667, 1.0, 0.0683], ["C", 0.3333, 0.3333, 0.0683], ["C", 0.5, 0.6667, 0.0683], ["C", 0.5, 0.1667, 0.0683], ["C", 0.6667, 0.5, 0.0683], ["C", 0.8333, 0.8333, 0.0683], ["C", 0.6667, 1.0, 0.0683], ["C", 0.8333, 0.3333, 0.0683], ["C", 0.0, 0.6667, 0.0683], ["C", 0.0, 0.1667, 0.0683], ["Si", 0.1667, 0.5, 0.1094], ["Si", 0.3333, 0.8333, 0.1094], ["Si", 0.1667, 1.0, 0.1094], ["Si", 0.3333, 0.3333, 0.1094], ["Si", 0.5, 0.6667, 0.1094], ["Si", 0.5, 0.1667, 0.1094], ["Si", 0.6667, 0.5, 0.1094], ["Si", 0.8333, 0.8333, 0.1094], ["Si", 0.6667, 1.0, 0.1094], ["Si", 0.8333, 0.3333, 0.1094], ["Si", 0.0, 0.6667, 0.1094], ["Si", 0.0, 0.1667, 0.1094], ["C", 0.1667, 0.6667, 0.1232], ["C", 0.3333, 0.0, 0.1232], ["C", 0.1667, 0.1667, 0.1232], ["C", 0.3333, 0.5, 0.1232], ["C", 0.5, 0.8333, 0.1232], ["C", 0.5, 0.3333, 0.1232], ["C", 0.6667, 0.6667, 0.1232], ["C", 0.8333, 0.0, 0.1232], ["C", 0.6667, 0.1667, 0.1232], ["C", 0.8333, 0.5, 0.1232], ["C", 0.0, 0.8333, 0.1232], ["C", 0.0, 0.3333, 0.1232], ["Si", 0.1667, 0.6667, 0.1642], ["Si", 0.3333, 0.0, 0.1642], ["Si", 0.1667, 0.1667, 0.1642], ["Si", 0.3333, 0.5, 0.1642], ["Si", 0.5, 0.8333, 0.1642], ["Si", 0.5, 0.3333, 0.1642], ["Si", 0.6667, 0.6667, 0.1642], ["Si", 0.8333, 0.0, 0.1642], ["Si", 0.6667, 0.1667, 0.1642], ["Si", 0.8333, 0.5, 0.1642], ["Si", 0.0, 0.8333, 0.1642], ["Si", 0.0, 0.3333, 0.1642], ["C", 1.0, 0.5, 0.1777], ["C", 0.1667, 0.8333, 0.1777], ["C", 0.0, 0.0, 0.1777], ["C", 0.1667, 0.3333, 0.1777], ["C", 0.3333, 0.6667, 0.1777], ["C", 0.3333, 0.1667, 0.1777], ["C", 0.5, 0.5, 0.1777], ["C", 0.6667, 0.8333, 0.1777], ["C", 0.5, 1.0, 0.1777], ["C", 0.6667, 0.3333, 0.1777], ["C", 0.8333, 0.6667, 0.1777], ["C", 0.8333, 0.1667, 0.1777], ["Si", 1.0, 0.5, 0.2189], ["Si", 0.1667, 0.8333, 0.2189], ["Si", 0.0, 0.0, 0.2189], ["Si", 0.1667, 0.3333, 0.2189], ["Si", 0.3333, 0.6667, 0.2189], ["Si", 0.3333, 0.1667, 0.2189], ["Si", 0.5, 0.5, 0.2189], ["Si", 0.6667, 0.8333, 0.2189], ["Si", 0.5, 1.0, 0.2189], ["Si", 0.6667, 0.3333, 0.2189], ["Si", 0.8333, 0.6667, 0.2189], ["Si", 0.8333, 0.1667, 0.2189], ["C", 0.1667, 0.6667, 0.2326], ["C", 0.3333, 0.0, 0.2326], ["C", 0.1667, 0.1667, 0.2326], ["C", 0.3333, 0.5, 0.2326], ["C", 0.5, 0.8333, 0.2326], ["C", 0.5, 0.3333, 0.2326], ["C", 0.6667, 0.6667, 0.2326], ["C", 0.8333, 0.0, 0.2326], ["C", 0.6667, 0.1667, 0.2326], ["C", 0.8333, 0.5, 0.2326], ["C", 0.0, 0.8333, 0.2326], ["C", 0.0, 0.3333, 0.2326], ["H", 0.1667, 0.6667, 0.2559], ["H", 0.3333, 0.0, 0.2559], ["H", 0.1667, 0.1667, 0.2559], ["H", 0.3333, 0.5, 0.2559], ["H", 0.5, 0.8333, 0.2559], ["H", 0.5, 0.3333, 0.2559], ["H", 0.6667, 0.6667, 0.2559], ["H", 0.8333, 0.0, 0.2559], ["H", 0.6667, 0.1667, 0.2559], ["H", 0.8333, 0.5, 0.2559], ["H", 0.0, 0.8333, 0.2559], ["H", 0.0, 0.3333, 0.2559], ["Si", 0.514, 0.6846, 0.646], ["N", 0.3961, 0.8873, 0.7687], ["O", 0.1221, 0.1823, 0.9189], ["O", 0.0271, 0.1647, 0.6924], ["Zr", 0.5556, 0.2246, 0.7181], ["O", 0.6538, 0.7124, 0.8223], ["O", 0.1728, 0.3997, 0.7387], ["O", 0.8222, 0.1559, 0.9659], ["O", 0.7369, 0.0171, 0.9186], ["O", 0.3541, 0.5106, 0.9214], ["O", 0.4285, 0.3098, 0.9126], ["Si", 0.1607, 0.0099, 0.6477], ["N", 0.1245, 0.3541, 0.8706], ["N", 0.9162, 0.6206, 0.9172], ["Si", 0.2191, 0.7491, 0.7663], ["O", 0.1603, 0.5786, 0.8404], ["Si", 0.011, 0.0995, 0.7717], ["O", 0.1428, 0.32, 0.6308], ["Si", 0.1983, 0.6138, 0.654], ["O", 0.2754, 0.0048, 0.9066], ["O", 0.1601, 0.8701, 0.6312], ["O", 0.9337, 0.669, 0.7065], ["O", 0.863, 0.2922, 0.8432], ["Si", 0.7589, 0.5821, 0.7095], ["O", 0.9254, 0.3804, 0.7408], ["Si", 0.3382, 0.6507, 0.9298], ["O", 0.44, 0.56, 0.7206], ["O", 0.019, 0.0081, 0.6323], ["O", 0.793, 0.2858, 0.7894], ["O", 0.2934, 0.1673, 0.9638], ["Si", 0.5706, 0.7193, 0.7125], ["O", 0.3942, 0.1431, 0.7476], ["Si", 0.8192, 0.9523, 0.8988], ["O", 0.8878, 0.1334, 0.7616], ["O", 0.0118, 0.0258, 0.9662], ["Si", 0.8114, 0.2302, 0.7579], ["O", 0.1372, 0.2323, 0.7903], ["O", 0.6814, 0.5102, 0.6783], ["N", 0.137, 0.573, 0.7801], ["Si", 0.4796, 0.6437, 0.827], ["O", 0.1803, 0.6544, 0.7312], ["N", 0.5347, 0.7618, 0.6791], ["O", 0.1743, 0.7931, 0.8038], ["Si", 0.6879, 0.0057, 0.952], ["O", 0.4468, 0.7685, 0.8133], ["O", 0.9212, 0.539, 0.8178], ["Si", 0.5141, 0.947, 0.7409], ["N", 0.3385, 0.4703, 0.8205], ["O", 0.6496, 0.3415, 0.8275], ["N", 0.3525, 0.6703, 0.6328], ["Si", 0.1376, 0.1253, 0.7082], ["O", 0.8779, 0.3114, 0.9007], ["Si", 0.8098, 0.6929, 0.9269], ["O", 0.3447, 0.672, 0.9645], ["O", 0.0521, 0.5378, 0.6322], ["Si", 0.2489, 0.4974, 0.8508], ["O", 0.2309, 0.1671, 0.8706], ["Zr", 0.8044, 0.9172, 0.8303], ["Zr", 0.0099, 0.297, 0.6646], ["Si", 0.0958, 0.62, 0.8126], ["O", 0.4907, 0.4768, 0.9636], ["O", 0.6736, 0.3617, 0.6326], ["O", 0.9378, 0.9707, 0.7966], ["O", 0.8585, 0.3543, 0.678], ["Zr", 0.1286, 0.8005, 0.9217], ["O", 0.2048, 0.6639, 0.9164], ["Si", 0.5145, 0.9305, 0.827], ["O", 0.8182, 0.6502, 0.63], ["O", 0.583, 0.8439, 0.7346], ["N", 0.3624, 0.2113, 0.81], ["N", 0.5245, 0.5307, 0.6341], ["Si", 0.3549, 0.1636, 0.8917], ["O", 0.2347, 0.7625, 0.6724], ["Si", 0.8072, 0.3664, 0.8195], ["O", 0.6931, 0.3475, 0.9621], ["Zr", 0.8639, 0.4256, 0.9341], ["O", 0.6861, 0.8516, 0.8745], ["O", 0.6767, 0.8593, 0.9657], ["O", 0.4091, 0.9389, 0.7127], ["O", 0.8175, 0.6858, 0.9632], ["O", 0.3883, 0.3996, 0.7667], ["Si", 0.9353, 0.2724, 0.872], ["O", 0.1682, 0.4929, 0.6776], ["Si", 0.7268, 0.2523, 0.6568], ["O", 0.7158, 0.706, 0.7163], ["Si", 0.5092, 0.7914, 0.8799], ["N", 0.4198, 0.6287, 0.863], ["O", 0.2974, 0.2758, 0.7128], ["Si", 0.4785, 0.4668, 0.9284], ["N", 0.8922, 0.8595, 0.9119], ["Zr", 0.1404, 0.8122, 0.7079], ["O", 0.158, 0.3174, 0.9666], ["O", 0.3052, 0.1488, 0.6323], ["Si", 0.6732, 0.5179, 0.6444], ["Si", 0.0953, 0.4908, 0.747], ["O", 0.6494, 0.8205, 0.6287], ["O", 0.0796, 0.0671, 0.7423], ["Si", 0.1125, 0.1984, 0.8842], ["Si", 0.1481, 0.1721, 0.9529], ["O", 0.6386, 0.5863, 0.9171], ["O", 0.1511, 0.852, 0.7521], ["N", 0.6491, 0.1272, 0.7416], ["N", 0.9283, 0.095, 0.8739], ["N", 0.1587, 0.0025, 0.6856], ["Zr", 0.4672, 0.9224, 0.6698], ["O", 0.4696, 0.052, 0.8176], ["O", 0.483, 0.9855, 0.6289], ["N", 0.8163, 0.1949, 0.6343], ["O", 0.4785, 0.7874, 0.9141], ["N", 0.5777, 0.1495, 0.6767], ["Si", 0.3282, 0.4097, 0.735], ["Si", 0.3103, 0.3298, 0.798], ["O", 0.6893, 0.0023, 0.8209], ["O", 0.0082, 0.4913, 0.9652], ["O", 0.6801, 0.4354, 0.7288], ["O", 0.4851, 0.9107, 0.862], ["Zr", 0.3121, 0.0255, 0.7809], ["Si", 0.4862, 0.208, 0.832], ["O", 0.1572, 0.8302, 0.9632], ["O", 0.4723, 0.1857, 0.8668], ["O", 0.5397, 0.005, 0.9629]]}, "structure_after_r2scan": {"lattice_angstrom": [[9.228, 5.328, 0.0], [-9.228, 5.328, 0.0], [0.0, 0.0, 46.01]], "sites_fractional": [["Si", 0.0101, 0.5068, 0.5966], ["Si", 0.1659, 0.84, 0.5957], ["Si", 0.0003, 0.0018, 0.5965], ["Si", 0.1614, 0.3297, 0.596], ["Si", 0.337, 0.6693, 0.5952], ["Si", 0.3283, 0.1642, 0.5967], ["Si", 0.4998, 0.5033, 0.5957], ["Si", 0.6659, 0.8339, 0.5939], ["Si", 0.4949, 0.9968, 0.5945], ["Si", 0.6675, 0.3343, 0.5946], ["Si", 0.8325, 0.6667, 0.5945], ["Si", 0.8287, 0.171, 0.5979], ["C", 0.1709, 0.674, 0.5826], ["C", 0.3318, 0.0023, 0.5814], ["C", 0.1656, 0.1667, 0.5818], ["C", 0.3314, 0.4987, 0.5825], ["C", 0.5004, 0.834, 0.5806], ["C", 0.4986, 0.3339, 0.5837], ["C", 0.6669, 0.667, 0.5808], ["C", 0.8341, 0.0042, 0.5838], ["C", 0.6629, 0.1668, 0.5823], ["C", 0.8374, 0.5005, 0.5826], ["C", 0.9973, 0.8339, 0.582], ["C", 0.9983, 0.3355, 0.5824], ["Si", 0.1677, 0.6683, 0.5411], ["Si", 0.3328, 0.0003, 0.5408], ["Si", 0.1663, 0.1664, 0.5411], ["Si", 0.3331, 0.4995, 0.5412], ["Si", 0.4996, 0.8331, 0.5403], ["Si", 0.499, 0.3329, 0.5413], ["Si", 0.6666, 0.6667, 0.5404], ["Si", 0.8341, 0.0013, 0.5416], ["Si", 0.6662, 0.1668, 0.541], ["Si", 0.8347, 0.4997, 0.541], ["Si", 0.9993, 0.8335, 0.5409], ["Si", 0.9993, 0.3335, 0.5414], ["C", 0.1667, 0.5, 0.5273], ["C", 0.3333, 0.8333, 0.5273], ["C", 0.1667, 1.0, 0.5273], ["C", 0.3333, 0.3333, 0.5273], ["C", 0.5, 0.6667, 0.5273], ["C", 0.5, 0.1667, 0.5273], ["C", 0.6667, 0.5, 0.5273], ["C", 0.8333, 0.8333, 0.5273], ["C", 0.6667, 1.0, 0.5273], ["C", 0.8333, 0.3333, 0.5273], ["C", 0.0, 0.6667, 0.5273], ["C", 0.0, 0.1667, 0.5273], ["Si", 0.1667, 0.5, 0.4862], ["Si", 0.3333, 0.8333, 0.4862], ["Si", 0.1667, 1.0, 0.4862], ["Si", 0.3333, 0.3333, 0.4862], ["Si", 0.5, 0.6667, 0.4862], ["Si", 0.5, 0.1667, 0.4862], ["Si", 0.6667, 0.5, 0.4862], ["Si", 0.8333, 0.8333, 0.4862], ["Si", 0.6667, 1.0, 0.4862], ["Si", 0.8333, 0.3333, 0.4862], ["Si", 0.0, 0.6667, 0.4862], ["Si", 0.0, 0.1667, 0.4862], ["C", 0.1667, 0.6667, 0.4725], ["C", 0.3333, 0.0, 0.4725], ["C", 0.1667, 0.1667, 0.4725], ["C", 0.3333, 0.5, 0.4725], ["C", 0.5, 0.8333, 0.4725], ["C", 0.5, 0.3333, 0.4725], ["C", 0.6667, 0.6667, 0.4725], ["C", 0.8333, 0.0, 0.4725], ["C", 0.6667, 0.1667, 0.4725], ["C", 0.8333, 0.5, 0.4725], ["C", 0.0, 0.8333, 0.4725], ["C", 0.0, 0.3333, 0.4725], ["Si", 0.1667, 0.6667, 0.4314], ["Si", 0.3333, 0.0, 0.4314], ["Si", 0.1667, 0.1667, 0.4314], ["Si", 0.3333, 0.5, 0.4314], ["Si", 0.5, 0.8333, 0.4314], ["Si", 0.5, 0.3333, 0.4314], ["Si", 0.6667, 0.6667, 0.4314], ["Si", 0.8333, 0.0, 0.4314], ["Si", 0.6667, 0.1667, 0.4314], ["Si", 0.8333, 0.5, 0.4314], ["Si", 0.0, 0.8333, 0.4314], ["Si", 0.0, 0.3333, 0.4314], ["C", 1.0, 0.5, 0.4179], ["C", 0.1667, 0.8333, 0.4179], ["C", 0.0, 0.0, 0.4179], ["C", 0.1667, 0.3333, 0.4179], ["C", 0.3333, 0.6667, 0.4179], ["C", 0.3333, 0.1667, 0.4179], ["C", 0.5, 0.5, 0.4179], ["C", 0.6667, 0.8333, 0.4179], ["C", 0.5, 1.0, 0.4179], ["C", 0.6667, 0.3333, 0.4179], ["C", 0.8333, 0.6667, 0.4179], ["C", 0.8333, 0.1667, 0.4179], ["Si", 1.0, 0.5, 0.3767], ["Si", 0.1667, 0.8333, 0.3767], ["Si", 0.0, 0.0, 0.3767], ["Si", 0.1667, 0.3333, 0.3767], ["Si", 0.3333, 0.6667, 0.3767], ["Si", 0.3333, 0.1667, 0.3767], ["Si", 0.5, 0.5, 0.3767], ["Si", 0.6667, 0.8333, 0.3767], ["Si", 0.5, 1.0, 0.3767], ["Si", 0.6667, 0.3333, 0.3767], ["Si", 0.8333, 0.6667, 0.3767], ["Si", 0.8333, 0.1667, 0.3767], ["C", 0.1667, 0.6667, 0.363], ["C", 0.3333, 0.0, 0.363], ["C", 0.1667, 0.1667, 0.363], ["C", 0.3333, 0.5, 0.363], ["C", 0.5, 0.8333, 0.363], ["C", 0.5, 0.3333, 0.363], ["C", 0.6667, 0.6667, 0.363], ["C", 0.8333, 0.0, 0.363], ["C", 0.6667, 0.1667, 0.363], ["C", 0.8333, 0.5, 0.363], ["C", 0.0, 0.8333, 0.363], ["C", 0.0, 0.3333, 0.363], ["H", 0.1667, 0.6667, 0.3398], ["H", 0.3333, 0.0, 0.3398], ["H", 0.1667, 0.1667, 0.3398], ["H", 0.3333, 0.5, 0.3398], ["H", 0.5, 0.8333, 0.3398], ["H", 0.5, 0.3333, 0.3398], ["H", 0.6667, 0.6667, 0.3398], ["H", 0.8333, 0.0, 0.3398], ["H", 0.6667, 0.1667, 0.3398], ["H", 0.8333, 0.5, 0.3398], ["H", 0.0, 0.8333, 0.3398], ["H", 0.0, 0.3333, 0.3398], ["Si", 0.002, 0.4989, 0.0004], ["Si", 0.1648, 0.8303, 0.9989], ["Si", 0.9997, 0.0005, 0.0019], ["Si", 0.1651, 0.3311, 0.002], ["Si", 0.3354, 0.6654, 0.9998], ["Si", 0.3287, 0.1648, 0.9995], ["Si", 0.4977, 0.4931, 0.9989], ["Si", 0.6671, 0.8325, 0.0014], ["Si", 0.5059, 0.9998, 0.9986], ["Si", 0.6712, 0.3343, 0.998], ["Si", 0.8305, 0.6683, 0.9985], ["Si", 0.8339, 0.1658, 0.0016], ["C", 0.1687, 0.6664, 0.0131], ["C", 0.3351, 0.9988, 0.0111], ["C", 0.1667, 0.1658, 0.0156], ["C", 0.334, 0.4985, 0.0132], ["C", 0.4997, 0.8324, 0.0138], ["C", 0.5006, 0.3292, 0.0123], ["C", 0.663, 0.6631, 0.0129], ["C", 0.8333, 0.9989, 0.0149], ["C", 0.6672, 0.1675, 0.0135], ["C", 0.8347, 0.5025, 0.0126], ["C", 0.9992, 0.832, 0.013], ["C", 0.9994, 0.3322, 0.0144], ["Si", 0.167, 0.6668, 0.0544], ["Si", 0.3341, 0.9999, 0.0537], ["Si", 0.1668, 0.1665, 0.0555], ["Si", 0.3338, 0.4999, 0.0545], ["Si", 0.4996, 0.8333, 0.0546], ["Si", 0.5002, 0.3323, 0.054], ["Si", 0.6656, 0.6656, 0.0543], ["Si", 0.8334, 0.9999, 0.0553], ["Si", 0.6663, 0.167, 0.0545], ["Si", 0.8333, 0.5006, 0.054], ["Si", 0.9997, 0.8326, 0.0544], ["Si", 0.9995, 0.3328, 0.0551], ["C", 0.1667, 0.5, 0.0683], ["C", 0.3333, 0.8333, 0.0683], ["C", 0.1667, 1.0, 0.0683], ["C", 0.3333, 0.3333, 0.0683], ["C", 0.5, 0.6667, 0.0683], ["C", 0.5, 0.1667, 0.0683], ["C", 0.6667, 0.5, 0.0683], ["C", 0.8333, 0.8333, 0.0683], ["C", 0.6667, 1.0, 0.0683], ["C", 0.8333, 0.3333, 0.0683], ["C", 0.0, 0.6667, 0.0683], ["C", 0.0, 0.1667, 0.0683], ["Si", 0.1667, 0.5, 0.1094], ["Si", 0.3333, 0.8333, 0.1094], ["Si", 0.1667, 1.0, 0.1094], ["Si", 0.3333, 0.3333, 0.1094], ["Si", 0.5, 0.6667, 0.1094], ["Si", 0.5, 0.1667, 0.1094], ["Si", 0.6667, 0.5, 0.1094], ["Si", 0.8333, 0.8333, 0.1094], ["Si", 0.6667, 1.0, 0.1094], ["Si", 0.8333, 0.3333, 0.1094], ["Si", 0.0, 0.6667, 0.1094], ["Si", 0.0, 0.1667, 0.1094], ["C", 0.1667, 0.6667, 0.1232], ["C", 0.3333, 0.0, 0.1232], ["C", 0.1667, 0.1667, 0.1232], ["C", 0.3333, 0.5, 0.1232], ["C", 0.5, 0.8333, 0.1232], ["C", 0.5, 0.3333, 0.1232], ["C", 0.6667, 0.6667, 0.1232], ["C", 0.8333, 0.0, 0.1232], ["C", 0.6667, 0.1667, 0.1232], ["C", 0.8333, 0.5, 0.1232], ["C", 0.0, 0.8333, 0.1232], ["C", 0.0, 0.3333, 0.1232], ["Si", 0.1667, 0.6667, 0.1642], ["Si", 0.3333, 0.0, 0.1642], ["Si", 0.1667, 0.1667, 0.1642], ["Si", 0.3333, 0.5, 0.1642], ["Si", 0.5, 0.8333, 0.1642], ["Si", 0.5, 0.3333, 0.1642], ["Si", 0.6667, 0.6667, 0.1642], ["Si", 0.8333, 0.0, 0.1642], ["Si", 0.6667, 0.1667, 0.1642], ["Si", 0.8333, 0.5, 0.1642], ["Si", 0.0, 0.8333, 0.1642], ["Si", 0.0, 0.3333, 0.1642], ["C", 1.0, 0.5, 0.1777], ["C", 0.1667, 0.8333, 0.1777], ["C", 0.0, 0.0, 0.1777], ["C", 0.1667, 0.3333, 0.1777], ["C", 0.3333, 0.6667, 0.1777], ["C", 0.3333, 0.1667, 0.1777], ["C", 0.5, 0.5, 0.1777], ["C", 0.6667, 0.8333, 0.1777], ["C", 0.5, 1.0, 0.1777], ["C", 0.6667, 0.3333, 0.1777], ["C", 0.8333, 0.6667, 0.1777], ["C", 0.8333, 0.1667, 0.1777], ["Si", 1.0, 0.5, 0.2189], ["Si", 0.1667, 0.8333, 0.2189], ["Si", 0.0, 0.0, 0.2189], ["Si", 0.1667, 0.3333, 0.2189], ["Si", 0.3333, 0.6667, 0.2189], ["Si", 0.3333, 0.1667, 0.2189], ["Si", 0.5, 0.5, 0.2189], ["Si", 0.6667, 0.8333, 0.2189], ["Si", 0.5, 1.0, 0.2189], ["Si", 0.6667, 0.3333, 0.2189], ["Si", 0.8333, 0.6667, 0.2189], ["Si", 0.8333, 0.1667, 0.2189], ["C", 0.1667, 0.6667, 0.2326], ["C", 0.3333, 0.0, 0.2326], ["C", 0.1667, 0.1667, 0.2326], ["C", 0.3333, 0.5, 0.2326], ["C", 0.5, 0.8333, 0.2326], ["C", 0.5, 0.3333, 0.2326], ["C", 0.6667, 0.6667, 0.2326], ["C", 0.8333, 0.0, 0.2326], ["C", 0.6667, 0.1667, 0.2326], ["C", 0.8333, 0.5, 0.2326], ["C", 0.0, 0.8333, 0.2326], ["C", 0.0, 0.3333, 0.2326], ["H", 0.1667, 0.6667, 0.2559], ["H", 0.3333, 0.0, 0.2559], ["H", 0.1667, 0.1667, 0.2559], ["H", 0.3333, 0.5, 0.2559], ["H", 0.5, 0.8333, 0.2559], ["H", 0.5, 0.3333, 0.2559], ["H", 0.6667, 0.6667, 0.2559], ["H", 0.8333, 0.0, 0.2559], ["H", 0.6667, 0.1667, 0.2559], ["H", 0.8333, 0.5, 0.2559], ["H", 0.0, 0.8333, 0.2559], ["H", 0.0, 0.3333, 0.2559], ["Si", 0.5131, 0.6765, 0.6463], ["N", 0.3976, 0.8702, 0.769], ["O", 0.1269, 0.174, 0.9191], ["O", 0.0294, 0.1568, 0.6923], ["Zr", 0.5533, 0.2093, 0.7192], ["O", 0.6552, 0.6926, 0.8223], ["O", 0.1766, 0.3857, 0.7402], ["O", 0.821, 0.1511, 0.9656], ["O", 0.7345, 0.0057, 0.9184], ["O", 0.353, 0.499, 0.9216], ["O", 0.4317, 0.301, 0.9126], ["Si", 0.1601, 0.002, 0.6474], ["N", 0.1272, 0.3417, 0.8708], ["N", 0.9157, 0.6103, 0.9179], ["Si", 0.2236, 0.7327, 0.7646], ["O", 0.1643, 0.5655, 0.8402], ["Si", 0.0112, 0.0792, 0.7714], ["O", 0.1412, 0.3143, 0.6308], ["Si", 0.196, 0.6053, 0.654], ["O", 0.279, 0.9959, 0.9077], ["O", 0.1597, 0.8626, 0.6311], ["O", 0.9335, 0.6547, 0.7071], ["O", 0.8669, 0.2781, 0.8433], ["Si", 0.7581, 0.5685, 0.7099], ["O", 0.9274, 0.3642, 0.7407], ["Si", 0.3379, 0.64, 0.9299], ["O", 0.4416, 0.5442, 0.7207], ["O", 0.0183, 0.0012, 0.6324], ["O", 0.7984, 0.2749, 0.7895], ["O", 0.2937, 0.1623, 0.9642], ["Si", 0.5708, 0.7054, 0.7129], ["O", 0.3918, 0.1219, 0.7488], ["Si", 0.8196, 0.9414, 0.8991], ["O", 0.89, 0.1184, 0.7625], ["O", 0.0111, 0.0219, 0.9664], ["Si", 0.8138, 0.2152, 0.7583], ["O", 0.142, 0.2087, 0.7897], ["O", 0.6819, 0.5017, 0.6784], ["N", 0.1369, 0.5621, 0.78], ["Si", 0.4814, 0.6252, 0.8267], ["O", 0.1831, 0.6385, 0.7308], ["N", 0.5343, 0.75, 0.6797], ["O", 0.1762, 0.7842, 0.8058], ["Si", 0.6871, 0.9999, 0.9517], ["O", 0.4501, 0.751, 0.8131], ["O", 0.9244, 0.5272, 0.8185], ["Si", 0.5159, 0.9329, 0.7412], ["N", 0.3391, 0.4518, 0.8205], ["O", 0.6538, 0.326, 0.8283], ["N", 0.3517, 0.6651, 0.6333], ["Si", 0.1369, 0.1124, 0.7078], ["O", 0.8816, 0.3024, 0.9008], ["Si", 0.81, 0.6836, 0.9274], ["O", 0.3461, 0.6662, 0.9644], ["O", 0.0508, 0.5325, 0.6322], ["Si", 0.2512, 0.483, 0.8507], ["O", 0.233, 0.154, 0.8708], ["Zr", 0.8082, 0.895, 0.8301], ["Zr", 0.0084, 0.2881, 0.6645], ["Si", 0.0995, 0.6108, 0.8128], ["O", 0.491, 0.47, 0.9638], ["O", 0.6709, 0.3545, 0.6327], ["O", 0.9386, 0.9483, 0.7956], ["O", 0.8568, 0.3453, 0.6782], ["Zr", 0.1284, 0.7895, 0.922], ["O", 0.204, 0.6521, 0.9164], ["Si", 0.5201, 0.9134, 0.8266], ["O", 0.8162, 0.6436, 0.6302], ["O", 0.5834, 0.828, 0.7354], ["N", 0.3667, 0.1941, 0.8106], ["N", 0.5235, 0.5239, 0.6342], ["Si", 0.3572, 0.1526, 0.8921], ["O", 0.232, 0.7527, 0.6727], ["Si", 0.812, 0.354, 0.8198], ["O", 0.6925, 0.3425, 0.9624], ["Zr", 0.8625, 0.4141, 0.9346], ["O", 0.6891, 0.8367, 0.8745], ["O", 0.6771, 0.8552, 0.9659], ["O", 0.4119, 0.9258, 0.7128], ["O", 0.8165, 0.6791, 0.9636], ["O", 0.3934, 0.3839, 0.767], ["Si", 0.9382, 0.2603, 0.8724], ["O", 0.1654, 0.4836, 0.6775], ["Si", 0.7245, 0.2428, 0.6571], ["O", 0.7166, 0.6931, 0.717], ["Si", 0.512, 0.7751, 0.8797], ["N", 0.423, 0.6126, 0.8628], ["O", 0.298, 0.2599, 0.7135], ["Si", 0.4792, 0.4575, 0.9286], ["N", 0.8935, 0.8498, 0.9124], ["Zr", 0.1389, 0.8007, 0.7081], ["O", 0.1572, 0.3116, 0.9665], ["O", 0.3041, 0.1425, 0.6324], ["Si", 0.6718, 0.5107, 0.6446], ["Si", 0.0965, 0.4756, 0.7472], ["O", 0.6454, 0.8149, 0.629], ["O", 0.0748, 0.0466, 0.7412], ["Si", 0.1149, 0.1864, 0.8844], ["Si", 0.1489, 0.1663, 0.9532], ["O", 0.6391, 0.5775, 0.9173], ["O", 0.1509, 0.8327, 0.7524], ["N", 0.6509, 0.1133, 0.7421], ["N", 0.9303, 0.0838, 0.8748], ["N", 0.1581, 0.9909, 0.6852], ["Zr", 0.4663, 0.9112, 0.6695], ["O", 0.4768, 0.0371, 0.8177], ["O", 0.4813, 0.9807, 0.6292], ["N", 0.815, 0.188, 0.6344], ["O", 0.4788, 0.7737, 0.9137], ["N", 0.5771, 0.1375, 0.6775], ["Si", 0.3311, 0.3948, 0.7356], ["Si", 0.314, 0.3113, 0.7981], ["O", 0.6945, 0.982, 0.8206], ["O", 0.0076, 0.487, 0.9653], ["O", 0.6789, 0.4209, 0.729], ["O", 0.4888, 0.894, 0.8615], ["Zr", 0.3102, 0.0049, 0.7828], ["Si", 0.4911, 0.1917, 0.8326], ["O", 0.1562, 0.8229, 0.9634], ["O", 0.4743, 0.1695, 0.8675], ["O", 0.5396, 0.0, 0.9628]]}, "definitions": "The barrier for holes is the channel's valence edge less the insulator's, and that for electrons is the insulator's conduction edge less the channel's. By our own rule, the glass's valence edge passes over one filled level for every 20 anions, which in oxides usually puts it 0.2 to 0.7 eV under the highest, and with nitrogen can put it further. Its conduction edge passes over up to as many empty levels that are spread over fewer than ten atoms.", "run_times": ["r²SCAN and HSE06 on the channel's crystal (8 atoms): 8 s on 16 vCPUs (Intel Xeon).", "melt, quench and vibrations of the glass with PET-MAD, 6 runs (113 atoms): 1,919 to 2,531 s each on 4 vCPUs (AMD EPYC).", "r²SCAN relaxation of the glass in the DFT code, 6 runs (113 atoms): 293 to 877 s each on 16 vCPUs (Intel Xeon).", "levels of the glass in the DFT code, once with HSE06 and twice with dielectric-dependent PBE0, 6 runs (113 atoms): 265 to 465 s each on 16 vCPUs (Intel Xeon).", "melt and quench of the insulator on the channel with PET-MAD, 10 runs (289 atoms): 827 to 1,871 s each on 16 vCPUs (AMD EPYC, Intel Xeon).", "r²SCAN relaxation of the stack in the DFT code, 10 runs (385 atoms): 157 to 227 s each on 16 vCPUs (AMD EPYC, Intel Xeon)."]}